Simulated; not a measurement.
{"formula": "Y2MgGa3", "space_group": "Fmmm", "property": "plasma frequency and Fermi velocity", "method": {"name": "r²SCAN", "program": "The DFT code and BoltzTraP2 26.3.1", "known_error": "In our tests on 28 metals, its plasma frequencies missed the measured ones by 13% in the median and were mostly too high, most of all in the magnets Fe and FeSn, at 1.7 and 2.6 times the measured."}, "notes": ["BoltzTraP2 interpolated the bands from 1045 irreducible k-points. The sums over the Fermi surface are at 300 K, without spin–orbit coupling. The plasma frequency is Drude's, unscreened. All electrons are taken to have one mean free path λ, which isn't calculated. Correlations that make electrons heavier are left out."], "values": {"plasma_frequency_eV": 3.42, "rms_fermi_velocity_1e5_m_per_s": 4.75, "resistivity_times_mean_free_path_1e-16_ohm_m2": 21.9, "lowest_plasma_frequency_eV": 3.01, "highest_plasma_frequency_eV": 3.78, "resistivity_times_mean_free_path_along_best_axis_1e-16_ohm_m2": 18.5, "resistivity_times_mean_free_path_along_worst_axis_1e-16_ohm_m2": 26.5}, "structure": {"cell": {"a": 7.249, "b": 9.019, "c": 15.562}, "sites": [["Y", "8f", 0.25, 0.25, 0.25], ["Y", "8g", 0.2456, 0, 0], ["Mg", "8i", 0, 0, 0.3329], ["Ga", "8i", 0, 0, 0.1638], ["Ga", "16m", 0, 0.2462, 0.082]], "relaxed_in": "r²SCAN", "starting_structure": "a calculated one from the Alexandria database"}, "ground_state": {"method": "r²SCAN", "program": "dft", "energy_above_hull_meV_per_atom": 83, "magnetic_order": "none"}, "notes_on_the_results": {"notes": ["The plasma frequency is 3.78 eV along b, 3.44 along c and 3.01 along a, with a root mean square of 3.42. On their own k-mesh, these sums have 0.42 states per eV and atom at the Fermi level.", "The resistivity times λ is 18.5 × 10⁻¹⁶ Ω m² along b, 22.2 along c and 26.5 along a, with a harmonic mean of 21.9."]}, "run_times": {"this_property": ["r²SCAN single point with band energies, 7 runs (12 atoms, 189 k-points): from 7 s (bands at 60 k-points) to 39 s (bands at 1,045 k-points) on 16 vCPUs (AMD EPYC), summing to 2.7 min.", "BoltzTraP2, band interpolation and Boltzmann transport, 4 runs (12 atoms, 6 bands): from 3 s (60 irreducible k-points) to 8 s (1,045 irreducible k-points) on 4 vCPUs (AMD EPYC), summing to 22 s.", "Together these used 45 vCPU-minutes."]}}